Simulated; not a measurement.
{"formula": "ScFe22B6", "space_group": "Fm-3m", "property": "relaxed structure and formation energy", "method": {"name": "r²SCAN", "program": "dft", "known_error": "On magnetic metals in our tests, it missed measured formation enthalpies by 0.08 eV per atom and volumes by 2% on average. Its competing phases and elements may have used any of our builds. Put on one zero, their energies agreed within 0.13 meV per atom in nine of ten, but about one magnetic run in fifty ended in another state."}, "notes": ["A learned potential took the relaxation's first steps, and DFT finished it. No distortion of lower symmetry was looked for, except any that an order of spins or orbitals brings, so the crystal may be unstable against one.", "The hull is built from a list of measured and predicted phases of these elements, in the same method. Most of those were relaxed by a learned potential and then loosely by DFT, which in a few left the potential's cell as it was.", "In our tests the cohesive energies of 22 transition metals missed by 0.4 eV per atom on average, and a compound carries its elements' errors in proportion.", "The states at the Fermi level are averaged over about 0.1 eV.", "A label such as Fe1 counts that element's sites, in the structure's order.", "The formation energy is relative to hcp Sc (ferromagnetic in r²SCAN, unlike the real metal; the moments lower that metal by about 40 meV per Sc atom), ferromagnetic bcc Fe and α-rhombohedral B.", "Our list of phases has no other structure of this formula, so none was compared.", "r²SCAN puts the magnetic metals Cr, Fe and Co too low in energy beside many of their compounds, so one that has been made can seem unstable, most of all where that element is among its competing phases. In our tests, the formation energies of CoSb, Co₂P, Zr₂Co, HfCo₂, FeGe, FeSi and Cr₃Si lay about 0.1 to 0.2 eV per atom above measured ones, but those of Pt's alloys with Cr or Fe (CrPt₃, FePt, FePt₃ and Fe₃Pt) lay about as far below.", "r²SCAN can give a metal moments that are too large, or that the real one lacks, and can choose the wrong order."], "structure": {"cell": {"a": 10.726}, "sites": [["Sc", "4a", 0, 0, 0], ["Fe", "8c", 0.25, 0.25, 0.25], ["Fe", "32f", 0.3839, 0.3839, 0.3839], ["Fe", "48h", 0, 0.1749, 0.1749], ["B", "24e", 0.2707, 0, 0]], "relaxed_in": "r²SCAN", "before_relaxation": {"source": "a calculated one from the Alexandria database", "space_group": "Fm-3m", "cell": {"a": 10.636}, "sites": [["Sc", "4a", 0, 0, 0], ["Fe", "8c", 0.25, 0.25, 0.25], ["Fe", "32f", 0.3816, 0.3816, 0.3816], ["Fe", "48h", 0, 0.174, 0.174], ["B", "24e", 0.2727, 0, 0]]}}, "values": {"formation_energy_eV_per_atom": -0.129, "energy_above_hull_meV_per_atom": 65, "cohesive_energy_eV_per_atom": 5.09, "band_gap_eV": 0.0, "states_at_fermi_level_per_eV_per_atom": 0.46, "unenhanced_sommerfeld_coefficient_mJ_per_K2_per_mol_of_atoms": 1.08, "density_g_per_cm3": 7.2, "volume_Å3_per_atom": 10.64, "magnetic_order": "ferromagnetic", "kind_of_order_is_decided_in_this_method": true, "net_moment_μB_per_formula_unit": 53.43, "dimensions_of_bonding": 3, "is_polar": false, "nearest_neighbours_Å": {"Fe–B": 2.14, "Fe–Fe": 2.28, "Sc–Fe": 2.65}, "neighbours": {"Sc": "12 Fe at 2.65 Å and 6 B at 2.90 Å", "Fe1": "16 Fe (4 at 2.49 and 12 at 2.91 Å)", "Fe2": "3 B at 2.14 Å and 10 Fe (4 at 2.49 and 6 at 2.64 Å)", "Fe3": "2 B at 2.14 Å, 11 Fe (1 at 2.28 and 10 at 2.64 to 2.91 Å) and 1 Sc at 2.65 Å", "B": "8 Fe at 2.14 Å and 1 Sc at 2.90 Å"}, "lowest_mixture_of_other_formulas": [{"formula": "Fe", "share_of_atoms": 0.534}, {"formula": "Fe2B", "space_group": "I4/mcm", "share_of_atoms": 0.31, "formation_energy_eV_per_atom": -0.243, "structure_is_from": "the Materials Project"}, {"formula": "Sc2FeB6", "space_group": "Pbam", "share_of_atoms": 0.155, "formation_energy_eV_per_atom": -0.764, "structure_is_from": "OQMD"}], "energy_above_that_mixture_meV_per_atom": 65}, "run_times": {"relaxation_and_ground_state": ["The learned potential PET-OMat, first guess at the structure, which DFT may not use (29 atoms): 8 s on 4 vCPUs (AMD EPYC).", "r²SCAN single point (29 atoms, 3×3×3 k-mesh, spin-polarised): 71 s on 4 vCPUs (Intel Xeon).", "r²SCAN single point (29 atoms, 5×5×5 k-mesh, spin-polarised, light settings): 38 s on 16 vCPUs (Intel Xeon).", "r²SCAN relaxation, 3 runs (spin-polarised): from 26 s (29 atoms, 5×5×5 k-mesh, 6 steps) to 73 s (58 atoms, 64 k-points, 7 steps) on 16 vCPUs, summing to 2.2 min.", "r²SCAN single point (29 atoms, 5×5×5 k-mesh, light settings): 22 s on 4 vCPUs (Intel Xeon).", "r²SCAN single point, 13 runs (spin-polarised): from 7 s (29 atoms, 5×5×5 k-mesh, light settings) to 1.7 min (58 atoms, 64 k-points, light settings) on 16 vCPUs, summing to 6.4 min.", "r²SCAN single point with band energies (29 atoms, 7×7×7 k-mesh, bands at 47 k-points, spin-polarised): 20 s on 16 vCPUs (AMD EPYC).", "Together these used 2.7 vCPU-hours."]}}